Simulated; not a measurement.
{"formula": "NaAgSbBr6", "space_group": "P312", "property": "band gap", "method": {"name": "HSE06, without phonons or spin–orbit coupling", "program": "dft", "known_error": "In our tests HSE06 left no gap in two magnets that are measured to have one of about 1 eV or more."}, "notes": ["The calculation keeps the crystal's symmetry, so it could miss a gap that needs orbitals or charges to order, or atoms to pair.", "The remaining notes are on the crystal's structure and ground state.", "Without a U, r²SCAN+rVV10 can turn an insulating oxide or halide with moments into a metal.", "r²SCAN+rVV10 can give a metal moments that are too large, or that the real one lacks, and can choose the wrong order."], "caution": "The crystal's structure or ground state is in some doubt; see the notes after the results.", "values": {"band_gap_eV": 0.0, "sizes_of_the_largest_moments_within_atomic_spheres_μB": {"Sb": 0.15, "Br": 0.1}}, "structure": {"cell": {"a": 7.009, "c": 6.382}, "sites": [["Na", "1a", 0, 0, 0], ["Ag", "1d", "1/3", "2/3", 0.5], ["Sb", "1f", "2/3", "1/3", 0.5], ["Br", "6l", 0.358, 0.013, 0.7459]], "relaxed_in": "r²SCAN+rVV10", "starting_structure": "a calculated one from the Alexandria database"}, "ground_state": {"method": "r²SCAN+rVV10", "program": "dft", "energy_above_hull_meV_per_atom": 53, "band_gap_eV": 0.0, "band_gap_with_spin_orbit_eV": 0.0, "magnetic_order": "ferromagnetic", "kind_of_order_is_decided_in_this_method": false}, "notes_on_the_results": {"notes": ["The bands touch, cross or nearly do, so any gap is under 0.05 eV.", "The band edges aren't followed once the gap has closed, so how far the bands overlap or have crossed is unknown.", "It isn't counted as a half-metal in HSE06: the minority spin has a gap of 0.43 eV, but the Fermi level lies at or beyond its upper edge.", "The remaining notes are on the crystal's structure and ground state.", "The magnetic order is undecided, since no order with opposed spins was tried."]}, "run_times": {"this_property": ["HSE06 single point with band energies (9 atoms, 80 k-points, bands at 6 k-points, spin-polarised): 2.4 min on 16 vCPUs (Intel Xeon).", "PBEsol+U single point (9 atoms, 12 k-points, spin-polarised): 7 s on 4 vCPUs (Intel Xeon).", "HSE06 single point (9 atoms, 80 k-points, spin-polarised): 65 s on 16 vCPUs (Intel Xeon).", "Together these used 56 vCPU-minutes."]}}